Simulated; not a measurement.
{"formula": "BaSrGe", "space_group": "Pnma", "property": "infrared spectrum", "method": {"name": "r²SCAN, from the harmonic vibrations at Γ and the Born charges", "program": "dft", "known_error": "In our tests of r²SCAN on 200 measured infrared and Raman lines of 41 crystals, half of the frequencies were within 1.6% and nine in ten within 7%, soft ones worst, but no intensity was compared with a measurement."}, "notes": ["By symmetry, the optical modes are 6Ag + 3B1g + 6B2g + 3B3g, seen in Raman spectra alone; 5B1u + 2B2u + 5B3u, seen in infrared spectra alone; and 3Au, seen in neither.", "Only a few kinds of bond are examined in naming a mode's motion, so it may also stretch others.", "The lines are at their harmonic, transverse frequencies. Stability away from Γ wasn't calculated. Intensities are areas, averaged over directions and for a mole of the formula as it's written. A relative one has the largest as 100, and is null where symmetry forbids the line. Brackets give the direction of the field that is absorbed. Only the main shares of the kinetic energy are given."], "caution": "Some of these results are doubtful; see the notes after them.", "structure": {"cell": {"a": 8.626, "b": 5.272, "c": 9.626}, "sites": [["Ba", "4c", 0.0257, 0.25, 0.1753], ["Sr", "4c", 0.1447, 0.25, 0.5796], ["Ge", "4c", 0.2671, 0.25, 0.8978]], "relaxed_in": "r²SCAN", "starting_structure": "a calculated one from the Open Quantum Materials Database"}, "values": {"infrared_active_lines": 12, "strongest_line_cm-1": null}, "ground_state": {"method": "r²SCAN", "program": "dft", "energy_above_hull_meV_per_atom": 0, "magnetic_order": "none"}, "notes_on_the_results": {"notes": ["In r²SCAN the least direct gap is only 0.19 eV, under our limit of 0.3 eV, below which the response to a field may not be converged. So the spectrum's numbers are only as calculated, and none but the number of lines counts as a value.", "The second strongest line, at 117 cm⁻¹, is 81% as strong as the strongest, so a small error could make them change places.", "The Born charges, as means over directions and each element's atoms, are 2.52 for Ba, 1.63 for Sr and −4.15 for Ge.", "The highest longitudinal wave lies at 158 cm⁻¹.", "The remaining notes are on the crystal's structure and ground state.", "Learned potentials relaxed some other structures of this formula and put them higher, and DFT didn't calculate them, so one may still be lower.", "In r²SCAN, a gap as narrow as this crystal's is often half the real one, or less."]}, "run_times": {"this_property": ["r²SCAN DFPT Γ-point phonons, permittivity and Born charges with their ground state (12 atoms, 90 k-points, 840-point k-mesh for the density and further k-points of its own for the field's response): 4.2 min on 16 vCPUs (Intel Xeon)."]}}